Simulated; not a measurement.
{"material": "Zr₂Cu on Si(111)", "family": "metallic compounds on silicon and germanium", "design": {"semiconductor": "Si", "face": "(111)", "contact": "Zr2Cu"}, "name": "Zr₂Cu on Si(111)", "semiconductor": "Si", "semiconductor_face": "(111)", "contact": "Zr2Cu", "contact_structure": "relaxed from COD 1524981", "contact_space_group": "I4/mmm", "spin": "none, so any magnetic order is left out", "terminating_element": null, "segregated_element": null, "method": "Periodic cells of alternating semiconductor and contact, each with two interfaces and its own orientation of the contact, which takes the strain. The learned potential PET-MAD chose each cell's endings and arrangement. Our DFT code then relaxed all but the semiconductor's middle in r²SCAN (PAW, 480 eV). A barrier joins r²SCAN's Fermi level to the bulk's HSE06 band edges through the electrostatic potential in that middle, with spin–orbit coupling in the valence edge. It and the interface energy are means of the cell's two interfaces. The interface energy is against the bulk semiconductor and the strained contact, whose strain energy is the learned potential's, at the chemical potentials given, and against the pure element for any added atoms. A relaxation has settled once its forces are under 0.12 eV/Å and the next step promises under 0.03 eV, or once they are under 0.35 eV/Å and two steps have gained under 0.03 eV.", "check_against_measurements": {"summary": "This method failed its comparison with measurements on such contacts. Against published barriers of 12 compound contacts on Si and Ge, half of them sputtered nitrides and most with one reading, it was 0.30 eV off (root mean square). The difference between two contacts was 0.36 eV off, which is worse than the 0.26 eV of predicting none, and had the right sign in only 7 of 18 pairs that differ by 0.2 eV or more. Three of the nitrides, including the worst miss, had an amorphous layer at the interface, which the calculation lacks, but it fails without them too. SiGe and interface energies are unchecked. So these values are this method's, and aren't known to be a real contact's.", "properties": {}}, "notes": ["every interface is clean and at 0 K; the search lets the outer 3 to 4 Å of each crystal mix, which for a reactive metal can take up most or all of the contact, as that may be only 11 Å thick", "the search is short and can miss the lowest arrangement, and the barriers have no image lowering or band bending", "the k-mesh is shifted to leave out the zone's centre, so states at a band's very edge aren't sampled; a negative barrier means that the Fermi level lies in the band, and its size is rough", "VASP supplied the band edges' small steps from the k-mesh to the true extrema, and the spin–orbit shift"], "caution": "Some of these results are doubtful; see the notes after them.", "electron_barrier_eV": 0.24, "hole_barrier_eV": 0.88, "hse06_band_gap_eV": 1.12, "interface_energy_J_per_m2": -1.72, "values_are": "means over the cells", "cells_without_a_result": 0, "barrier_standard_error_eV": 0.14, "barrier_standard_error_is": "from the difference between a cell's two interfaces", "chemical_potentials_against_the_elements_eV": {"Si": 0.0, "Zr": -0.1, "Cu": -0.2}, "cells": [{"contact_face": "(001)", "contact_strains_percent": [4.6, 3.5], "area_angstrom2": 89.7, "formula": "Cu16Si126Zr48", "electron_barrier_eV": 0.24, "hole_barrier_eV": 0.88, "interface_energy_J_per_m2": -1.72, "rough_electron_barriers_at_the_semiconductors_upper_and_lower_faces_from_the_field_in_its_middle_eV": [0.1, 0.38], "k_mesh": [4, 2, 1], "largest_force_eV_per_angstrom": 0.097, "relaxation_settled": true, "thickest_mixed_layer_angstrom": 2.8, "contact_atoms": 64, "contact_atoms_over_3.6_angstrom_from_the_semiconductors": 23, "structure_from_the_learned_potential": {"lattice_angstrom": [[0.0, 6.662, 0.0], [-13.463, -3.331, 0.0], [0.862, 0.289, 41.41]], "species": ["Zr", "Zr", "Zr", "Zr", "Zr", "Zr", "Zr", "Zr", "Si", "Si", "Si", "Si", "Si", "Si", "Si", "Zr", "Zr", "Zr", "Zr", "Zr", "Zr", "Zr", "Zr", "Si", "Si", "Si", "Si", "Si", "Si", "Si", "Si", "Si", "Si", "Si", "Si", "Si", "Si", "Si", "Si", "Si", "Si", "Si", "Si", "Si", "Si", "Si", "Si", "Si", "Si", "Si", "Si", "Si", "Si", "Si", "Si", "Si", "Si", "Si", "Si", "Si", "Si", "Si", "Si", "Si", "Si", "Si", "Si", "Si", "Si", "Si", "Si", "Si", "Si", "Si", "Si", "Si", "Si", "Si", "Si", "Si", "Si", "Si", "Si", "Si", "Si", "Si", "Si", "Si", "Si", "Si", "Si", "Si", "Si", "Si", "Si", "Si", "Si", "Si", "Si", "Si", "Si", "Si", "Si", "Si", "Si", "Si", "Si", "Si", "Si", "Si", "Si", "Si", "Si", "Si", "Si", "Si", "Si", "Si", "Si", "Si", "Si", "Si", "Si", "Si", "Si", "Si", "Si", "Si", "Si", "Si", "Si", "Si", "Si", "Si", "Zr", "Zr", "Zr", "Zr", "Zr", "Zr", "Zr", "Zr", "Si", "Si", "Si", "Si", "Si", "Si", "Si", "Si", "Zr", "Zr", "Zr", "Zr", "Zr", "Zr", "Zr", "Zr", "Cu", "Cu", "Cu", "Cu", "Cu", "Cu", "Cu", "Cu", "Zr", "Zr", "Zr", "Zr", "Zr", "Zr", "Zr", "Zr", "Zr", "Zr", "Zr", "Zr", "Zr", "Zr", "Zr", "Zr", "Cu", "Cu", "Cu", "Cu", "Cu", "Cu", "Cu", "Cu"], "cartesian_positions_angstrom": [[-11.627, -1.427, -16.362], [-5.821, 1.006, -16.248], [-1.809, 1.055, -16.234], [-8.477, 4.508, -16.284], [-9.421, 1.153, -16.12], [-12.608, 2.035, -16.212], [-2.599, 4.516, -16.05], [-5.658, 4.44, -15.368], [-0.424, 3.199, -15.191], [-3.931, 2.404, -14.842], [-7.443, -0.168, -14.482], [-3.603, -0.123, -14.471], [-7.701, 2.493, -14.488], [-13.138, -2.383, -14.467], [-9.694, -0.899, -14.318], [-10.614, 3.257, -13.969], [-0.842, 5.48, -13.574], [-11.959, 0.004, -13.401], [-1.872, 1.974, -13.131], [-5.627, 1.136, -12.854], [-3.898, 4.449, -12.725], [-7.602, 4.462, -12.611], [-9.033, 1.076, -12.477], [-10.145, -1.443, -11.915], [-11.696, 2.194, -11.651], [-13.386, -0.996, -11.262], [-1.941, 5.7, -11.169], [-5.682, -1.121, -11.053], [-3.801, 2.267, -11.059], [-9.552, 3.214, -10.831], [-5.93, 3.19, -10.692], [-7.52, 0.116, -10.619], [-13.404, -3.243, -10.574], [-11.42, 0.092, -10.585], [-1.855, 3.451, -10.505], [-3.826, 0.064, -10.396], [-9.619, 3.334, -8.392], [-5.813, 3.306, -8.301], [-7.689, -0.003, -8.265], [-13.442, 3.319, -8.226], [-11.495, 0.008, -8.235], [-1.938, 3.317, -8.172], [-3.869, -0.012, -8.092], [-7.722, 4.431, -7.502], [-11.505, -2.232, -7.488], [-9.587, 1.147, -7.48], [-13.449, 1.099, -7.46], [-3.888, 4.4, -7.452], [-5.803, 1.116, -7.438], [-1.906, 1.089, -7.437], [-7.693, 4.442, -5.104], [-3.846, 4.442, -5.104], [-5.77, 1.11, -5.104], [0.0, 4.442, -5.104], [-1.923, 1.11, -5.104], [-9.616, 1.11, -5.104], [-11.539, -2.221, -5.104], [-5.77, -1.11, -4.318], [-1.923, 5.552, -4.318], [-3.846, 2.221, -4.318], [-11.539, 2.221, -4.318], [0.0, 2.221, -4.318], [-7.693, 2.221, -4.318], [-9.616, -1.11, -4.318], [-5.77, -1.11, -1.963], [-1.923, 5.552, -1.963], [-3.846, 2.221, -1.963], [-11.539, 2.221, -1.963], [0.0, 2.221, -1.963], [-7.693, 2.221, -1.963], [-9.616, -1.11, -1.963], [-3.846, 0.0, -1.178], [0.0, 6.662, -1.178], [-1.923, 3.331, -1.178], [-9.616, 3.331, -1.178], [-11.539, 0.0, -1.178], [-5.77, 3.331, -1.178], [-7.693, 0.0, -1.178], [-3.846, 0.0, 1.178], [0.0, 6.662, 1.178], [-1.923, 3.331, 1.178], [-9.616, 3.331, 1.178], [-11.539, 0.0, 1.178], [-5.77, 3.331, 1.178], [-7.693, 0.0, 1.178], [-1.923, 1.11, 1.963], [-11.539, -2.221, 1.963], [0.0, 4.442, 1.963], [-7.693, 4.442, 1.963], [-9.616, 1.11, 1.963], [-3.846, 4.442, 1.963], [-5.77, 1.11, 1.963], [-1.923, 1.11, 4.318], [-11.539, -2.221, 4.318], [0.0, 4.442, 4.318], [-7.693, 4.442, 4.318], [-9.616, 1.11, 4.318], [-3.846, 4.442, 4.318], [-5.77, 1.11, 4.318], [0.0, 2.221, 5.104], [-9.616, -1.11, 5.104], [-11.539, 2.221, 5.104], [-5.77, -1.11, 5.104], [-7.693, 2.221, 5.104], [-1.923, 5.552, 5.104], [-3.846, 2.221, 5.104], [-11.545, 2.214, 7.452], [-7.716, 2.234, 7.45], [-3.859, 2.217, 7.46], [-13.456, -1.132, 7.46], [-1.926, 5.543, 7.471], [-5.776, -1.106, 7.471], [-9.604, -1.105, 7.477], [-1.919, 3.308, 8.216], [-5.796, 3.325, 8.223], [-9.64, 3.333, 8.234], [-11.54, -0.005, 8.231], [-13.456, 3.309, 8.239], [-3.852, -0.0, 8.242], [-7.682, 0.036, 8.258], [-1.919, 3.265, 10.551], [-5.852, 3.322, 10.558], [-9.696, 3.347, 10.582], [-11.561, 0.003, 10.569], [-3.845, 0.006, 10.585], [-13.431, 3.274, 10.588], [-7.666, 0.132, 10.608], [-7.835, 4.546, 11.374], [-3.885, 4.371, 11.354], [-1.858, 1.033, 11.429], [-11.573, -2.225, 11.498], [-9.649, 1.156, 11.518], [-0.033, 4.409, 11.531], [-5.643, 1.202, 11.711], [-6.108, 3.705, 13.236], [-3.476, -0.401, 13.257], [-2.044, 3.184, 13.312], [-11.554, 0.026, 13.281], [-7.674, 0.103, 13.333], [-9.697, 3.325, 13.471], [-13.43, 3.275, 13.47], [-4.853, 1.629, 14.869], [-5.66, -0.897, 14.949], [-3.995, 4.166, 14.994], [-7.672, 2.189, 15.088], [-1.987, 1.131, 15.144], [-1.73, 5.157, 15.163], [-11.593, 2.036, 15.205], [-7.925, -1.874, 15.205], [-11.544, -2.088, 15.239], [-13.304, -0.105, 15.873], [-9.846, 0.044, 15.913], [-3.632, -0.314, 16.819], [-6.031, 3.586, 16.816], [-13.512, 3.313, 16.8], [-9.614, 3.268, 16.767], [-6.973, 0.24, 16.941], [-2.682, 3.058, 16.973], [-4.784, 1.632, 18.403], [-8.08, 1.96, 18.617], [-11.652, 1.362, 17.778], [-1.658, 5.096, 18.553], [-4.745, 4.915, 18.747], [-8.081, -1.825, 18.525], [-11.502, -1.436, 17.733], [-1.69, 1.236, 18.615], [-6.412, -0.052, 20.06], [-9.863, 0.05, 19.56], [-13.317, -0.174, 19.542], [-3.209, 3.22, 20.092], [-6.443, 3.337, 20.084], [-10.09, 3.411, 19.806], [-13.215, 3.179, 19.93], [-3.205, -0.128, 20.212], [-4.789, 1.592, 22.104], [-8.26, 1.763, 21.739], [-11.571, 1.558, 21.856], [-1.458, 4.754, 22.016], [-4.891, 4.921, 22.485], [-8.333, -1.63, 21.905], [-11.633, -1.724, 21.961], [-1.379, 1.616, 21.968], [-3.03, 2.89, 23.884], [-6.681, 2.943, 23.5], [-9.72, 3.262, 23.511], [-13.382, 3.07, 23.25], [-2.951, 0.016, 23.572], [-6.816, 0.206, 23.368], [-9.759, 0.23, 23.161], [-13.149, 0.167, 23.752]]}, "structure_relaxed_in_r2scan": {"lattice_angstrom": [[0.0, 6.662, 0.0], [-13.463, -3.331, 0.0], [0.997, 0.295, 41.422]], "species": ["Zr", "Zr", "Zr", "Zr", "Zr", "Zr", "Zr", "Zr", "Si", "Si", "Si", "Si", "Si", "Si", "Si", "Zr", "Zr", "Zr", "Zr", "Zr", "Zr", "Zr", "Zr", "Si", "Si", "Si", "Si", "Si", "Si", "Si", "Si", "Si", "Si", "Si", "Si", "Si", "Si", "Si", "Si", "Si", "Si", "Si", "Si", "Si", "Si", "Si", "Si", "Si", "Si", "Si", "Si", "Si", "Si", "Si", "Si", "Si", "Si", "Si", "Si", "Si", "Si", "Si", "Si", "Si", "Si", "Si", "Si", "Si", "Si", "Si", "Si", "Si", "Si", "Si", "Si", "Si", "Si", "Si", "Si", "Si", "Si", "Si", "Si", "Si", "Si", "Si", "Si", "Si", "Si", "Si", "Si", "Si", "Si", "Si", "Si", "Si", "Si", "Si", "Si", "Si", "Si", "Si", "Si", "Si", "Si", "Si", "Si", "Si", "Si", "Si", "Si", "Si", "Si", "Si", "Si", "Si", "Si", "Si", "Si", "Si", "Si", "Si", "Si", "Si", "Si", "Si", "Si", "Si", "Si", "Si", "Si", "Si", "Si", "Si", "Zr", "Zr", "Zr", "Zr", "Zr", "Zr", "Zr", "Zr", "Si", "Si", "Si", "Si", "Si", "Si", "Si", "Si", "Zr", "Zr", "Zr", "Zr", "Zr", "Zr", "Zr", "Zr", "Cu", "Cu", "Cu", "Cu", "Cu", "Cu", "Cu", "Cu", "Zr", "Zr", "Zr", "Zr", "Zr", "Zr", "Zr", "Zr", "Zr", "Zr", "Zr", "Zr", "Zr", "Zr", "Zr", "Zr", "Cu", "Cu", "Cu", "Cu", "Cu", "Cu", "Cu", "Cu"], "cartesian_positions_angstrom": [[-11.582, -1.473, -16.357], [-5.874, 0.979, -16.261], [-1.822, 1.034, -16.253], [-8.481, 4.489, -16.254], [-9.471, 1.166, -16.038], [-12.646, 2.011, -16.247], [-2.614, 4.515, -16.077], [-5.689, 4.395, -15.412], [-0.441, 3.15, -15.219], [-3.934, 2.372, -14.88], [-7.468, -0.141, -14.45], [-3.64, -0.11, -14.493], [-7.656, 2.458, -14.446], [-13.187, -2.412, -14.504], [-9.727, -0.91, -14.301], [-10.666, 3.252, -13.985], [-0.92, 5.415, -13.683], [-11.999, 0.019, -13.42], [-1.895, 1.941, -13.096], [-5.624, 1.132, -12.797], [-3.91, 4.462, -12.763], [-7.61, 4.465, -12.575], [-9.096, 1.059, -12.439], [-10.176, -1.467, -11.94], [-11.716, 2.213, -11.663], [-13.392, -0.995, -11.265], [-1.895, 5.652, -11.184], [-5.674, -1.098, -11.061], [-3.78, 2.295, -11.062], [-9.52, 3.234, -10.82], [-5.923, 3.199, -10.711], [-7.507, 0.165, -10.604], [-13.391, -3.247, -10.533], [-11.42, 0.1, -10.591], [-1.82, 3.44, -10.441], [-3.787, 0.062, -10.454], [-9.614, 3.339, -8.39], [-5.811, 3.315, -8.321], [-7.678, -0.003, -8.261], [-13.438, 3.332, -8.196], [-11.491, 0.008, -8.236], [-1.931, 3.324, -8.127], [-3.864, -0.001, -8.129], [-7.716, 4.43, -7.495], [-11.496, -2.228, -7.477], [-9.582, 1.145, -7.482], [-13.434, 1.105, -7.451], [-3.894, 4.411, -7.456], [-5.795, 1.125, -7.444], [-1.907, 1.09, -7.43], [-7.693, 4.442, -5.104], [-3.846, 4.442, -5.104], [-5.77, 1.11, -5.104], [0.0, 4.442, -5.104], [-1.923, 1.11, -5.104], [-9.616, 1.11, -5.104], [-11.539, -2.221, -5.104], [-5.77, -1.11, -4.318], [-1.923, 5.552, -4.318], [-3.846, 2.221, -4.318], [-11.539, 2.221, -4.318], [0.0, 2.221, -4.318], [-7.693, 2.221, -4.318], [-9.616, -1.11, -4.318], [-5.77, -1.11, -1.963], [-1.923, 5.552, -1.963], [-3.846, 2.221, -1.963], [-11.539, 2.221, -1.963], [0.0, 2.221, -1.963], [-7.693, 2.221, -1.963], [-9.616, -1.11, -1.963], [-3.846, 0.0, -1.178], [0.0, 6.662, -1.178], [-1.923, 3.331, -1.178], [-9.616, 3.331, -1.178], [-11.539, 0.0, -1.178], [-5.77, 3.331, -1.178], [-7.693, 0.0, -1.178], [-3.846, 0.0, 1.178], [0.0, 6.662, 1.178], [-1.923, 3.331, 1.178], [-9.616, 3.331, 1.178], [-11.539, 0.0, 1.178], [-5.77, 3.331, 1.178], [-7.693, 0.0, 1.178], [-1.923, 1.11, 1.963], [-11.539, -2.221, 1.963], [0.0, 4.442, 1.963], [-7.693, 4.442, 1.963], [-9.616, 1.11, 1.963], [-3.846, 4.442, 1.963], [-5.77, 1.11, 1.963], [-1.923, 1.11, 4.318], [-11.539, -2.221, 4.318], [0.0, 4.442, 4.318], [-7.693, 4.442, 4.318], [-9.616, 1.11, 4.318], [-3.846, 4.442, 4.318], [-5.77, 1.11, 4.318], [0.0, 2.221, 5.104], [-9.616, -1.11, 5.104], [-11.539, 2.221, 5.104], [-5.77, -1.11, 5.104], [-7.693, 2.221, 5.104], [-1.923, 5.552, 5.104], [-3.846, 2.221, 5.104], [-11.544, 2.221, 7.45], [-7.713, 2.231, 7.451], [-3.86, 2.222, 7.462], [-13.459, -1.122, 7.459], [-1.928, 5.551, 7.469], [-5.784, -1.105, 7.47], [-9.609, -1.1, 7.476], [-1.921, 3.316, 8.22], [-5.794, 3.324, 8.23], [-9.635, 3.335, 8.235], [-11.543, 0.002, 8.232], [-13.459, 3.316, 8.238], [-3.862, -0.001, 8.239], [-7.687, 0.029, 8.265], [-1.909, 3.285, 10.547], [-5.836, 3.297, 10.557], [-9.682, 3.349, 10.572], [-11.561, 0.016, 10.561], [-3.858, 0.015, 10.572], [-13.437, 3.27, 10.574], [-7.663, 0.128, 10.604], [-7.821, 4.548, 11.413], [-3.87, 4.37, 11.382], [-1.864, 1.052, 11.435], [-11.569, -2.224, 11.5], [-9.638, 1.146, 11.524], [-0.024, 4.409, 11.553], [-5.65, 1.186, 11.754], [-6.045, 3.7, 13.24], [-3.526, -0.356, 13.253], [-2.047, 3.191, 13.323], [-11.535, -0.011, 13.29], [-7.732, 0.062, 13.349], [-9.694, 3.385, 13.442], [-13.453, 3.302, 13.447], [-4.87, 1.634, 14.905], [-5.68, -0.905, 14.974], [-3.966, 4.183, 15.011], [-7.691, 2.229, 15.07], [-1.955, 1.109, 15.143], [-1.736, 5.211, 15.174], [-11.576, 2.031, 15.172], [-7.926, -1.907, 15.212], [-11.574, -2.122, 15.224], [-13.329, -0.106, 15.87], [-9.85, 0.006, 15.946], [-3.659, -0.278, 16.825], [-6.021, 3.585, 16.82], [-13.506, 3.282, 16.799], [-9.619, 3.259, 16.763], [-6.984, 0.303, 16.927], [-2.67, 3.039, 16.984], [-4.813, 1.655, 18.334], [-7.977, 2.064, 18.669], [-11.692, 1.336, 17.748], [-1.713, 5.082, 18.585], [-4.657, 4.876, 18.751], [-8.031, -1.819, 18.568], [-11.504, -1.465, 17.707], [-1.742, 1.159, 18.647], [-6.362, -0.014, 20.08], [-9.866, 0.092, 19.504], [-13.283, -0.232, 19.534], [-3.212, 3.163, 20.111], [-6.39, 3.418, 20.17], [-10.112, 3.475, 19.72], [-13.2, 3.133, 19.89], [-3.216, -0.162, 20.292], [-4.764, 1.615, 22.189], [-8.303, 1.808, 21.664], [-11.58, 1.507, 21.812], [-1.423, 4.663, 21.98], [-4.855, 4.938, 22.568], [-8.375, -1.568, 21.907], [-11.601, -1.73, 21.967], [-1.304, 1.57, 21.969], [-2.889, 2.82, 23.924], [-6.758, 2.933, 23.443], [-9.549, 3.247, 23.604], [-13.402, 2.961, 23.258], [-2.849, 0.009, 23.528], [-6.856, 0.25, 23.336], [-9.757, 0.389, 23.238], [-13.106, 0.156, 23.758]]}}], "notes_on_the_results": {"notes": ["the chemical potentials given are in the middle of the range that the two crystals allow; the search could add or remove atoms at those, as if from a reservoir, and the interface energy includes what that gained; had the two crystals been their only source, with pure elements left over, the same cells would give about −1.6 J/m², or less if those elements reacted in turn", "at electron barriers under 0.11 eV the Fermi level is inside r²SCAN's own conduction band, whose electrons may hold the barrier up", "in its cell the two crystals have mixed, so the interface isn't abrupt: the barrier there is that of the mixed layer found, and not of the contact's own crystal and face, and the interface energy includes the heat of that reaction, as far as this thin cell and short search let it go"]}, "run_times": ["structure search with the learned potential PET-MAD, 3 runs (123 to 190 atoms): 474 to 1,141 s each on 16 vCPUs (AMD EPYC, Intel Xeon).", "r²SCAN relaxation in our DFT code (190 atoms): 202 s on 16 vCPUs (AMD EPYC).", "r²SCAN single point in our DFT code (190 atoms): 1,029 s on 16 vCPUs (AMD EPYC)."]}